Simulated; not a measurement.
{"formula": "CsBiGeS4", "space_group": "P2_1/c", "property": "an insulator's quasiparticle gap, with spin–orbit coupling", "method": {"name": "G₀W₀ with spin–orbit coupling, starting from the crystal as relaxed in r²SCAN+rVV10", "program": "dft", "run_in": "G₀W₀ with spin–orbit coupling", "as_run": ["G₀W₀ from r²SCAN, by the DFT code, on the structure that r²SCAN+rVV10 relaxed in the DFT code, with the screening's full dependence on frequency and without phonons. Each band edge is then moved as spin–orbit coupling moves it in r²SCAN."], "by_quantity": ["band gap, least direct gap: G₀W₀ from r²SCAN, plus r²SCAN's shift by spin–orbit coupling"], "in_general": "One step of many-body perturbation theory corrects the band edges, usually r²SCAN's. With elements beyond Ni, each then moves as spin–orbit coupling moves it in r²SCAN. Excitons and phonons are left out. On 23 heavy-atom crystals it missed measured gaps by 0.2 eV on average and 0.9 at worst, mostly too wide. Beyond those, CsF's was 0.8 too narrow. Copper's filled d levels make gaps about 1 eV too narrow, probably partly because our basis is incomplete. The DFT code calculates the quasiparticle levels, and r²SCAN's with and without the coupling. Our own scripts extrapolate the first in plane waves and k-points, interpolate them onto the crystal's denser bands, and add the coupling's effect.", "caveats": ["No parameter was fitted to measurement, but r²SCAN is G₀W₀'s usual start here because it came nearest to measured gaps in tests, which may have included this crystal."]}, "notes": ["G₀W₀ from r²SCAN, by the DFT code, on the structure that r²SCAN+rVV10 relaxed in the DFT code, with the screening's full dependence on frequency and without phonons. Each band edge is then moved as spin–orbit coupling moves it in r²SCAN."], "caution": "Some of these results are doubtful; see the notes after them.", "values": {"band_gap_by_G₀W₀_plus_r²SCAN's_shift_by_spin–orbit_coupling_in_eV": 2.67, "least_direct_gap_by_G₀W₀_plus_r²SCAN's_shift_by_spin–orbit_coupling_in_eV": 2.83, "excess_of_the_least_direct_gap_over_the_band_gap_by_G₀W₀_plus_r²SCAN's_shift_by_spin–orbit_coupling_in_eV": 0.15}, "structure": {"cell": {"a": 6.543, "b": 6.847, "c": 18.995, "beta": 111.41}, "sites": [["Cs", "4e", 0.2103, 0.2523, 0.4667], ["Bi", "4e", 0.3166, 0.7054, 0.2766], ["Ge", "4e", 0.1228, 0.2267, 0.6621], ["S", "4e", 0.1471, 0.1689, 0.7806], ["S", "4e", 0.2267, 0.7547, 0.4096], ["S", "4e", 0.3127, 0.5157, 0.1402], ["S", "4e", 0.3007, 0.008, 0.1496]], "relaxed_in": "r²SCAN+rVV10", "starting_structure": "a measured one from the Crystallography Open Database"}, "notes_on_the_results": {"notes": ["Band gap in G₀W₀, with spin–orbit coupling: 2.67 eV, indirect, from a point near k = (0.19, 0.22, 0.17) to the zone-boundary point k = (0.5, 0, −1). The least direct gap is 2.83 eV, at the zone-boundary point k = (0.5, 0, −1). Here k is in the reciprocal axes of the conventional cell. Without the coupling the band gap is 3.04 eV. The steps and the error that follow are of that gap.", "In r²SCAN without rVV10, G₀W₀'s two edge states lie 2.13 eV apart. With bare exact exchange in place of r²SCAN's exchange and correlation they would lie 8.0 eV apart, so screening takes back 5.0 eV. The quasiparticles' weights Z are 0.75 at the top and 0.79 at the bottom.", "Convergence: 9 k-points, with the screening and the empty bands cut off at 100 eV, give an unconverged 2.94 eV. Extrapolating the mesh, from 4 and 9 points, changes that by +0.02 eV. Extrapolating the basis, by runs with harder PAW files and cutoffs of up to 260 eV on a coarser mesh, and by a remainder that is fitted to higher cutoffs in small cells, changes it by +0.08 eV. An edge lies between the mesh's points, where the correction is interpolated. The numerical error is about ±0.06 eV, mostly from the basis."], "on_the_method": {"caveats": ["An edge lies between the mesh's points, where the correction is interpolated. The numerical error is about ±0.06 eV, mostly from the basis."], "uncertainty_of_the_calculation": {"band gap": "0.06 eV"}}}, "run_times": {"this_calculation": ["G₀W₀@r²SCAN quasiparticle energies with their ground state, 3 runs (28 atoms): from 43 s (4 k-points, 1,923 bands, 100 eV screening cutoff) to 1.8 min (2 k-points, 2,076 bands, 105 eV screening cutoff) on 16 vCPUs (AMD EPYC), summing to 3.2 min.", "G₀W₀@r²SCAN quasiparticle energies with their ground state, 3 runs (28 atoms): from 24 s (9 k-points, 1,923 bands, 100 eV screening cutoff) to 4.6 min (2 k-points, 7,683 bands, 260 eV screening cutoff) on 60 vCPUs (AMD EPYC), summing to 6.3 min.", "r²SCAN+rVV10 single point with band energies, 2 runs (28 atoms, 12 k-points): 5 s (bands at 2 k-points) and 6 s (bands at 4 k-points) on 16 vCPUs (AMD EPYC).", "r²SCAN single point (28 atoms, 12 k-points): 18 s on 4 vCPUs (Intel Xeon).", "r²SCAN single point (28 atoms, 60 k-points): 11 s on 16 vCPUs (AMD EPYC).", "r²SCAN single point with band energies, 2 runs (28 atoms, 12 k-points): 23 s (bands at 27 k-points) and 27 s (bands at 58 k-points) on 16 vCPUs.", "r²SCAN single point with band energies (28 atoms, 12 k-points, bands at 2 k-points): 21 s on 4 vCPUs (Intel Xeon).", "r²SCAN+SOC single point with band energies (28 atoms, 12 k-points, with a search for the band edges over many further k-points): 59 s on 16 vCPUs (AMD EPYC).", "Together these used 7.8 vCPU-hours."]}}